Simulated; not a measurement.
{"formula": "InHfTaO6", "space_group": "P-31c", "property": "spin–orbit splittings at the band edges", "method": {"name": "r²SCAN with spin–orbit coupling", "program": "dft", "known_error": "In our tests on 11 semiconductors with no atom heavier than tellurium, r²SCAN's split-off energies were typically 5% under the measured ones (in Carrier and Wei, arXiv:cond-mat/0403409), while its gaps are usually too narrow, and its spin splittings have had only one test against measurement (Sakano et al., arXiv:1205.3005)."}, "notes": ["The bands, and so the gap, were made self-consistent with spin–orbit coupling, with no atom moved.", "The crystal has an inversion, which with time reversal keeps every level twofold, so no band's spins are split.", "The remaining notes are on the crystal's structure and ground state.", "In a wide-gap oxide of Ti, V, Nb, Ta, Mo or W, the gap in r²SCAN is typically 0 to 15% below the measured edge of absorption, by our tests."], "structure": {"cell": {"a": 5.307, "c": 9.105}, "sites": [["In", "2b", 0, 0, 0], ["Hf", "2c", "1/3", "2/3", 0.25], ["Ta", "2d", "2/3", "1/3", 0.25], ["O", "12i", 0.013, 0.3541, 0.6331]], "relaxed_in": "r²SCAN", "starting_structure": "a calculated one from the Alexandria database"}, "values": {"r²SCAN_gap_without_the_coupling_eV": 3.6, "r²SCAN_gap_with_the_coupling_eV": 3.6, "valence_top_at": "Γ", "conduction_bottom_at": "H", "valence_spin_splitting_meV": 0, "valence_spin_splitting_coefficient_α_eV_Å": 0, "conduction_spin_splitting_meV": 0, "conduction_spin_splitting_coefficient_α_eV_Å": 0}, "ground_state": {"method": "r²SCAN", "program": "dft", "energy_above_hull_meV_per_atom": 98, "magnetic_order": "none"}, "notes_on_the_results": {"notes": ["Without the coupling, the valence edge at Γ has three levels within 101 meV. With it, the second pair of levels there lies 92 meV lower than the first, and the third 109 meV lower. The closest fit to one threefold level has a split-off energy of 22 meV. That doesn't count as a value, since unrelated levels can fit so small an energy by chance.", "Without the coupling, the conduction edge isn't a threefold level that lies clear of the other bands, so it gets no split-off energy."]}, "run_times": {"this_property": ["r²SCAN+SOC single point with band energies (18 atoms, 48 k-points, with a search for the band edges over many further k-points): 14 s on 16 vCPUs (AMD EPYC)."]}}